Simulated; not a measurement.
{"formula": "TiS", "space_group": "P-6m2", "property": "shifts of the vibrations at Γ with pressure", "method": {"name": "harmonic modes at Γ, from force constants by perturbation theory in r²SCAN, in cells with 2% less and more volume, with the shape and atoms relaxed", "program": "The DFT code, with our own scripts for the modes and their slopes", "known_error": "In our only test on a metal, Sb, the slope was nearly twice the measured one, while in 14 insulators without moments, half of 62 measured slopes, all under 10 cm⁻¹ per GPa, were met within 0.4."}, "notes": ["A Grüneisen parameter is −d ln ν/d ln V, and a slope is that times the frequency over the bulk modulus, both at zero pressure and 0 K.", "In our tests, two codes' Grüneisen parameters differed by up to 0.15 for lines above 170 cm⁻¹, and mostly by up to 0.4 for those from 90 to 150, and none under 90 was compared.", "The k-points can move a metal's low modes far: in our tests a denser mesh raised one by half in one metal, and made a large imaginary one real in another."], "caution": "Some of these results are doubtful; see the notes after them.", "values": {"highest_mode_slope_cm-1_per_GPa": 3.8, "highest_mode_gruneisen_parameter": 1.46, "least_gruneisen_parameter_of_modes_from_50_cm-1": 1.46, "modes": [{"frequency_cm-1": 322, "symmetry": "A2″", "allowed_in": "infrared", "gruneisen_parameter": 2.3, "slope_cm-1_per_GPa": 5.0, "kinetic_energy_and_motion": "S 60%, Ti 40%"}, {"frequency_cm-1": 377, "symmetry": "E′", "allowed_in": "Raman and infrared", "gruneisen_parameter": 1.46, "slope_cm-1_per_GPa": 3.8, "kinetic_energy_and_motion": "S 60%, Ti 40%"}], "bulk_modulus_GPa": 147, "percent_change_of_axes_for_1_percent_of_volume": {"a": 0.38, "c": 0.23}}, "structure": {"cell": {"a": 3.266, "c": 3.212}, "sites": [["Ti", "1a", 0, 0, 0], ["S", "1d", "1/3", "2/3", 0.5]], "relaxed_in": "r²SCAN", "starting_structure": "a calculated one from the Materials Project"}, "ground_state": {"method": "r²SCAN", "program": "dft", "energy_above_hull_meV_per_atom": 0, "magnetic_order": "none"}, "notes_on_the_results": {"notes": ["If it's really a metal, free electrons largely hide the infrared lines.", "A separate calculation of its harmonic spectrum, by frozen waves, found no imaginary mode at its own wavevectors."]}, "run_times": {"this_property": ["r²SCAN relaxation in a fixed cell, 5 runs (2 atoms, 8,400 k-points, 1 step): 9 to 21 s each on 4 vCPUs (AMD EPYC), summing to 90 s.", "r²SCAN DFPT Γ-point phonons with their ground state, 3 runs (2 atoms, 20×20×20 k-mesh): 31 to 78 s each on 16 vCPUs (AMD EPYC), summing to 2.9 min.", "Together these used 52 vCPU-minutes."]}}